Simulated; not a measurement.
{"formula": "C26H22Ag2F14O4S2", "space_group": "P-1", "property": "band gap under pressure", "method": {"name": "r²SCAN+rVV10, from cells of slightly less and more volume with the shape and atoms relaxed, at 0 K", "program": "dft", "known_error": "In our tests of r²SCAN on nine mostly stiff crystals without moments, the gap's dE/d ln V was on average 1.0 eV from the measured one and its dE/dP 7 meV per GPa, though a soft crystal's error per GPa can be many times that."}, "notes": ["Its molecules, chains or layers are only weakly bound to one another, so the modulus, and any slope per GPa, is rough.", "The remaining notes are on the crystal's structure and ground state.", "r²SCAN+rVV10 puts Cu's and Ag's filled d levels too high, so such a compound's gap is typically 0.6 to 1.1 eV too narrow, and can close."], "caution": "Some of these results are doubtful; see the notes after them.", "structure": {"cell": {"a": 4.825, "b": 11.876, "c": 13.113, "alpha": 96.92, "beta": 88.45, "gamma": 97.9}, "sites": [["Ag", "2i", 0.254, 0.0495, 0.4478], ["H", "2i", 0.0017, 0.6746, 0.5715], ["H", "2i", 0.0491, 0.314, 0.0795], ["H", "2i", 0.1, 0.2866, 0.2609], ["H", "2i", 0.1542, 0.7324, 0.4616], ["H", "2i", 0.2008, 0.4891, 0.5414], ["H", "2i", 0.3375, 0.7998, 0.0237], ["H", "2i", 0.3057, 0.5305, 0.4205], ["H", "2i", 0.3233, 0.0599, 0.0561], ["H", "2i", 0.3823, 0.2998, 0.4908], ["H", "2i", 0.3688, 0.0328, 0.2382], ["H", "2i", 0.4939, 0.6576, 0.6291], ["C", "2i", 0.0728, 0.7619, 0.7832], ["C", "2i", 0.1009, 0.747, 0.8857], ["C", "2i", 0.1298, 0.153, 0.6732], ["C", "2i", 0.2235, 0.2266, 0.7759], ["C", "2i", 0.1916, 0.7201, 0.5411], ["C", "2i", 0.3172, 0.8113, 0.9438], ["C", "2i", 0.266, 0.8406, 0.7387], ["C", "2i", 0.3648, 0.3485, 0.7605], ["C", "2i", 0.3888, 0.4363, 0.8585], ["C", "2i", 0.375, 0.5324, 0.4997], ["C", "2i", 0.4395, 0.6562, 0.5482], ["C", "2i", 0.5067, 0.8904, 0.8992], ["C", "2i", 0.4827, 0.9055, 0.7965], ["O", "2i", 0.1098, 0.9009, 0.327], ["O", "2i", 0.3137, 0.1561, 0.6043], ["S", "2i", 0.2372, 0.8643, 0.608], ["F", "2i", 0.005, 0.2373, 0.8415], ["F", "2i", 0.1398, 0.4628, 0.8911], ["F", "2i", 0.2127, 0.391, 0.6921], ["F", "2i", 0.4081, 0.173, 0.8218], ["F", "2i", 0.3745, 0.6552, 0.2774], ["F", "2i", 0.5094, 0.3943, 0.9336], ["F", "2i", 0.5482, 0.5322, 0.8371]], "relaxed_in": "r²SCAN+rVV10", "starting_structure": "a measured one from the Crystallography Open Database"}, "values": {"gap_slope_with_pressure_meV_per_GPa": -117, "gap_slope_with_log_volume_eV": 1.49, "least_direct_gap_slope_with_log_volume_eV": null, "hydrostatic_bulk_modulus_GPa": 12.7}, "ground_state": {"method": "r²SCAN+rVV10", "program": "dft", "energy_above_hull_meV_per_atom": 276, "band_gap_eV": 3.38, "magnetic_order": "none"}, "notes_on_the_results": {"notes": ["With 2% less and more volume (steps of 0.02 in ln V), and the shape and atoms relaxed, the pressure changes by +0.28 and −0.23 GPa, which is a bulk modulus of 12.7 GPa. Each 1% of volume changes a by 0.42%, b by 0.37% and c by 0.19%, and the angles too.", "The r²SCAN+rVV10 gap changes by −32 meV when squeezed and by +28 meV when stretched, so dE/d ln V is 1.49 eV and dE/dP is −117.2 meV per GPa.", "The least direct gap changes by −26 meV when squeezed and by +16 meV when stretched. Those make no single slope. The squeezed side alone gives a dE/d ln V of 1.31 eV and the stretched side 0.82, and neither counts as a result.", "The remaining notes are on the crystal's structure and ground state.", "Its volume ends 6% smaller than in the measured structure from which it began. The calculation leaves out thermal and zero-point expansion."]}, "run_times": {"this_property": ["r²SCAN+rVV10 relaxation in a fixed cell, 11 runs (70 atoms, 64 k-points): from 63 s (1 step) to 5.7 min (10 steps) on 16 vCPUs (Intel Xeon), summing to 39 min.", "r²SCAN+rVV10 single point with band energies, 3 runs (70 atoms, 16 k-points): from 34 s (bands at 29 k-points) to 44 s (bands at 30 k-points) on 16 vCPUs (Intel Xeon), summing to 1.9 min.", "Together these used 11 vCPU-hours."]}}